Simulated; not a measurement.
{"formula": "Rb2PtI2Br4", "space_group": "I4/mmm", "property": "orbital make-up of the electronic states", "method": {"name": "r²SCAN+rVV10, with Löwdin's projections of the states", "program": "our DFT code", "known_error": "In our tests on 61 crystals, our DFT code and VASP agreed within 0.05 eV on a centre and 1 point on a share nine times in ten, but another choice of orbitals often changes a share by 10 to 60% of itself, and typically moves a centre by 0.1 eV, or by 0.3 for an early metal's d and 0.7 for a metal's p."}, "notes": ["Our DFT code projects the states on free atoms' orbitals, made orthogonal by Löwdin's method, and our own script averages over energy, so counts and shares are approximate.", "A shell's centre is the mean energy of the middle 80% of its filled states, over all its element's atoms, and its marks are the means around their 10% and 90% points. Its count includes its share of the bonds, so a formally empty shell has one too.", "Energies are from the valence-band top, and states are counted down to −12 eV, or −17 for Rb 4p, I 5p and Br 4p. A shell may have gaps between its marks, so its centre is a mean and needn't be a level. Weight in a distant band can pull a mark far out, and the centre too.", "The shares of the highest filled and the lowest empty state are means over any states that are degenerate with them. Those within 0.3 eV can differ, since a flatter band nearby can outweigh that state.", "The rest of the states lies in shells that aren't named, such as most elements' outer s, or in no orbital, as between the atoms. Most metals' empty p shells aren't projected on, so their neighbours' counts and shares take in part of that weight.", "These states are calculated without spin–orbit coupling, which would split Br 4p, I 5p, Pt 5d and Rb 4p.", "The remaining notes are on the crystal's structure and ground state.", "With spin–orbit coupling a gap in r²SCAN+rVV10 is usually too narrow, so it needn't be nearer the real one than the gap without."], "caution": "The crystal's structure or ground state is in some doubt; see the notes after the results.", "values": {"filled_shells": {"Rb 4p": {"electrons_per_atom": 6.0, "centre_eV": -9.82, "lower_mark_eV": -9.9, "upper_mark_eV": -9.8}, "Pt 5d": {"electrons_per_atom": 8.4, "centre_eV": -3.63, "lower_mark_eV": -4.9, "upper_mark_eV": -1.0}, "I 5p": {"electrons_per_atom": 5.3, "centre_eV": -1.44, "lower_mark_eV": -4.1, "upper_mark_eV": -0.4}, "Br 4p": {"electrons_per_atom": 5.4, "centre_eV": -2.06, "lower_mark_eV": -4.6, "upper_mark_eV": -0.7}}, "shares_within_0.3_eV_of_the_valence_band_top_percent": {"I 5p": 59, "Br 4p": 40, "the rest": 1}, "shares_within_0.3_eV_of_the_conduction_band_bottom_percent": {"Pt 5d": 36, "Br 4p": 29, "I 5p": 28, "the rest": 7}, "shares_of_the_highest_filled_state_percent": {"I 5p": 59, "Br 4p": 41}, "shares_of_the_lowest_empty_state_percent": {"I 5p": 40, "Pt 5d": 37, "Br 4p": 16, "the rest": 7}}, "structure": {"cell": {"a": 7.596, "c": 10.505}, "sites": [["Rb", "4d", 0, 0.5, 0.25], ["Pt", "2a", 0, 0, 0], ["I", "4e", 0, 0, 0.2546], ["Br", "8h", 0.2317, 0.2317, 0]], "relaxed_in": "r²SCAN+rVV10", "starting_structure": "a calculated one, made by putting other elements into a structure from the Materials Project or the Crystallography Open Database and relaxing it with the learned potential PET-OMat"}, "ground_state": {"method": "r²SCAN+rVV10", "program": "our DFT code", "energy_above_hull_meV_per_atom": 9, "magnetic_order": "none"}, "notes_on_the_results": {"notes": ["The highest energy at which Rb 4p holds most of the states is −9.75 eV, and the next band begins 4.20 eV above that.", "The remaining notes are on the crystal's structure and ground state.", "The crystal's relaxation moved far from the starting structure.", "In our tests on compounds of Rh, Ir, Pd, Pt or Au with oxygen or a halogen, so narrow a gap in r²SCAN+rVV10 was typically 45 to 65% narrower than HSE06's, which may itself be too wide."]}, "run_times": {"this_property": ["Our DFT code, r²SCAN+rVV10 single point with density of states (9 atoms, 6×6×6 k-mesh, 11×11×11 k-mesh for the density of states): 10 s on 16 vCPUs (AMD EPYC)."]}}